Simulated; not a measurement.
{"material": "amorphous Ge₄₀Te₄₂Se₁₈", "nominal_atomic_percent": {"Ge": 40.0, "Se": 18.0, "Te": 42.0}, "how_its_cells_were_made": "A learned potential (a NEP) cooled 6 melts of about 100 atoms (starting temperature 1200 K) at 0.7 to 2.1 K/ps, under 0.3 GPa, and another, PET-MAD, annealed them. VASP, in r²SCAN+rVV10 without spin, then relaxed each glass's atoms and volume at 0 K. The melts were cooled under a load, which was chosen to bring six trial glasses near their measured densities. So fast a quench leaves more disorder than a real glass has, and the composition may really crystallise or unmix.", "cell": "Number 2 of 6. One cell's values scatter about the glass's.", "atoms_in_the_cell": {"Ge": 40, "Se": 18, "Te": 42}, "structure": {"method": "A learned potential's quench, last relaxed in r²SCAN+rVV10 by our DFT code.", "cubic_cell_side_angstrom": 14.622, "positions_angstrom": {"Ge": [[0.64, 3.43, 1.32], [9.53, 2.12, 8.48], [8.62, 4.85, 11.87], [6.38, 0.73, 8.18], [7.73, 0.89, 0.95], [13.09, 2.31, 7.61], [13.94, 0.75, 14.34], [8.8, 12.54, 2.8], [0.52, 8.59, 2.23], [10.89, 3.03, 1.01], [9.03, 8.84, 2.77], [11.04, 13.15, 14.4], [2.49, 7.09, 9.1], [6.77, 12.19, 1.47], [14.54, 9.77, 8.67], [0.33, 13.87, 8.44], [10.63, 8.12, 4.73], [0.81, 11.4, 5.94], [12.32, 3.79, 4.86], [4.26, 2.99, 6.32], [2.61, 2.67, 13.58], [1.57, 10.53, 13.52], [4.1, 4.91, 1.88], [2.56, 13.95, 11.79], [13.5, 6.1, 7.85], [13.89, 11.16, 14.4], [14.03, 7.36, 11.31], [7.94, 9.04, 7.12], [8.11, 12.18, 5.08], [7.6, 9.8, 13.09], [8.1, 11.29, 8.44], [5.08, 3.04, 3.22], [7.85, 0.41, 11.29], [12.53, 13.86, 11.28], [7.57, 4.42, 1.44], [6.03, 8.02, 11.73], [4.06, 13.58, 5.23], [10.55, 7.93, 11.45], [3.41, 10.31, 3.82], [5.71, 5.81, 8.15]], "Se": [[12.26, 11.51, 12.71], [0.31, 13.82, 12.52], [6.85, 13.7, 14.26], [3.16, 2.17, 4.4], [10.37, 10.88, 2.29], [14.15, 1.27, 9.51], [3.82, 1.35, 12.01], [4.01, 1.43, 8.04], [5.62, 1.04, 2.03], [2.21, 1.62, 1.09], [0.55, 5.65, 9.72], [6.47, 13.73, 5.9], [6.4, 10.05, 0.61], [3.4, 11.23, 6.12], [6.07, 13.84, 10.05], [13.24, 9.08, 0.72], [12.65, 8.23, 9.35], [11.64, 0.74, 13.23]], "Te": [[13.27, 2.39, 2.65], [0.11, 3.8, 6.23], [10.2, 11.84, 6.59], [9.79, 4.75, 2.9], [9.96, 14.46, 9.61], [2.63, 13.08, 9.34], [9.84, 0.26, 2.4], [7.14, 9.78, 4.63], [4.39, 5.82, 10.52], [7.55, 3.06, 9.94], [3.3, 5.43, 6.83], [9.95, 10.63, 10.3], [8.21, 7.07, 10.32], [1.01, 11.23, 3.21], [11.32, 4.09, 8.38], [13.14, 12.06, 8.9], [11.98, 5.2, 14.41], [13.37, 13.13, 1.43], [11.86, 0.5, 6.14], [12.58, 6.41, 3.88], [14.5, 7.64, 5.72], [1.64, 5.4, 2.68], [4.35, 4.65, 13.95], [9.32, 6.86, 6.64], [3.64, 12.1, 13.25], [2.61, 8.82, 0.51], [11.39, 4.88, 11.67], [3.65, 7.72, 4.52], [0.18, 3.8, 13.35], [8.74, 12.14, 12.35], [1.4, 9.35, 11.05], [5.51, 7.03, 2.48], [8.31, 2.81, 13.98], [5.47, 10.03, 9.96], [7.28, 6.51, 14.4], [0.63, 14.13, 5.88], [9.33, 1.65, 5.9], [5.33, 8.5, 7.66], [9.58, 8.13, 14.12], [4.38, 12.53, 2.62], [12.37, 9.77, 5.92], [6.57, 3.68, 5.29]]}}, "density": {"method": "The volume that VASP's r²SCAN+rVV10 gave after the learned potential's quench.", "known_error": "It was about 4% under the measured density in 32 chalcogenide glasses and films.", "g_per_cm3": 5.14}, "thermal_conductivity": {"method": "Calculated by the harmonic theory of Allen and Feldman, in r²SCAN+rVV10 without spin, by our plane-wave PAW DFT code. That relaxed the cell's atoms again at its volume, to 0.003 eV/Å, and found its force constants by perturbation theory, at 300 eV and Γ. They were interpolated to 4×4×4 wavevectors, with the long-ranged forces of the Born charges. A mode's diffusivity sums its couplings to the others by the heat flux, and we gave that sum's delta function a Gaussian's standard deviation of 0.32 meV, which is four spacings of the lower half of the modes. The modes have Bose–Einstein statistics, and the structure is frozen at every temperature. Anharmonicity, the long free paths of sound waves, any electrons' heat and a film's interfaces are left out.", "known_error": "It usually reads low, and it failed its check on changes. For about 35 chalcogenide glasses and films at room temperature, it gave a median of about 0.75 of the measured value, and 0.6 to 1.15 for eight in ten. Most bulk selenides read about 0.7, as did Ge₂Sb₂Te₅, the best-measured film, while one laboratory's films and two Te-rich glasses mostly read high. It followed the changes among bulk Ge–Ga–Se glasses, but among like tellurides it did worse than assuming none. Other temperatures are unchecked, and many such glasses soften or crystallise below 600 K.", "at_300_k_w_per_m_k": 0.153, "along_x_y_and_z_at_300_k_w_per_m_k": [0.14, 0.153, 0.166], "by_temperature_w_per_m_k": {"100 K": 0.142, "150 K": 0.149, "200 K": 0.151, "250 K": 0.152, "300 K": 0.153, "400 K": 0.154, "500 K": 0.154, "600 K": 0.154}}, "dielectric_response": {"method": "Perturbation theory in r²SCAN+rVV10 by our DFT code, on one shifted k-point, with the ions' part from the harmonic modes at Γ. One soft mode can dominate that part in a cell.", "known_error": "These weren't checked against measurements, and defect levels in a quenched cell's gap can inflate them. In 99 chalcogenide cells the electronic constant was a median 6% above that of a method in VASP, and the static one 9%. In this cell, the program warned that the k-points may be too few for this response.", "electronic_dielectric_constant": 14.7, "static_dielectric_constant": 28.9, "mean_born_charges_e": {"Ge": 2.23, "Se": -2.15, "Te": -1.2}}, "notes_on_the_results": {"remarks": ["1 of the 6 melts showed Bragg peaks at first, and ended amorphous only when cooled again, faster."]}, "run_times": ["r²SCAN+rVV10 relaxation, perturbation theory with a field and Allen–Feldman sums in our DFT code (100 atoms): 1,405 s on 16 vCPUs (AMD EPYC)."]}